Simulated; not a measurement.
{"formula": "KHo2CuSe4", "space_group": "Cmcm", "property": "lattice thermal conductivity", "of": {"temperature_K": 600}, "method": {"name": "the phonons' Boltzmann equation with three-phonon, four-phonon and isotope scattering, and wave-like tunnelling between branches, on forces from r²SCAN+rVV10", "program": "Our DFT code, phono3py 4.13 and FourPhonon 1.3, with our own scripts for the force constants", "known_error": "In our test of r²SCAN near 300 K on 7 crystals with such strongly damped phonons, it was typically a factor of 1.4 from the measured value, and mostly too low."}, "notes": ["The conductivity is a mean over directions, for the perfect lattice as it is at 0 K, whether or not that survives to this temperature.", "The force constants were fitted to the forces in 86 randomly displaced supercells, with Born charges found by perturbation theory in our DFT code with r²SCAN.", "The strongest bonds set the cubic forces' share, which says little of a loosely held atom.", "The carriers' medians are weighted by the heat that each mode carries, and that of the free path needn't be the product of the other two. These medians follow whichever modes still carry the heat, so more scattering can raise them.", "Branches are counted from the lowest at each wavevector.", "The phonons' mesh has 750 wavevectors, and a listed mode's share of the heat is that of all its equivalent wavevectors together. The modes nearest Γ also stand for the longer waves that the mesh misses, so their shares, and those of the lowest frequencies, depend on the mesh. The four-phonon rates are sampled at random, so the lifetime and share of a mode that is scattered mostly that way can be far off.", "Tunnelling between branches is in the conductivity, and is left out of the shares of the heat and of the medians.", "The 4f levels of Ho, which scatter phonons and hold heat in a real crystal, are left out.", "An element's sites are numbered in the order in which the structure lists them.", "Wavevectors q are in the reciprocal axes of the conventional cell.", "Our tests of these vibrations against measurement had no crystal with a partly filled 4f shell in the core.", "The remaining notes are on the crystal's structure and ground state.", "Ho is calculated as trivalent, with its 4f electrons held in the core, so their moment and levels are left out. Its PAW file is pslibrary's, regenerated with an added f projector that was set by agreement with VASP.", "r²SCAN+rVV10 puts Cu's and Ag's filled d levels too high, so such a compound's gap is typically 0.6 to 1.1 eV too narrow, and can close."], "caution": "Some of these results are doubtful; see the notes after them.", "structure": {"cell": {"a": 4.06, "b": 13.796, "c": 14.148}, "sites": [["K", "4c", 0, 0.1125, 0.25], ["Ho", "8f", 0, 0.3655, 0.0647], ["Cu", "4c", 0, 0.8399, 0.25], ["Se", "4a", 0, 0, 0], ["Se", "4c", 0, 0.4369, 0.25], ["Se", "8f", 0, 0.2664, 0.6122]], "relaxed_in": "r²SCAN+rVV10", "starting_structure": "a measured one from the Crystallography Open Database"}, "values": {"conductivity_W_per_m_K": 1.1, "conductivity_by_axis_W_per_m_K": {"a": 1.6, "b": 0.82, "c": 0.91}, "isotopically_pure_conductivity_W_per_m_K": 1.1, "conductivity_in_100_nm_grains_W_per_m_K": 0.91, "conductivity_by_axis_within_one_100_nm_grain_W_per_m_K": {"a": 1.4, "b": 0.64, "c": 0.73}, "frequency_below_which_heat_is_carried_in_100_nm_grains_cm-1": {"50%": 42, "90%": 93}, "percent_of_heat_by_the_lowest_three_branches_in_100_nm_grains": 55, "lattice_thermal_diffusivity_mm2_per_s": 0.66, "isochoric_heat_capacity_MJ_per_m3_K": 1.66, "heat_carriers": {"median_free_path_nm": 14, "median_speed_km_per_s": 1.8, "median_lifetime_ps": 7.0, "percent_of_heat_capacity_that_carries_half_the_heat": 0.98}, "frequency_below_which_heat_is_carried_cm-1": {"50%": 36, "90%": 85}, "percent_of_heat_by_frequency_cm-1": {"0 to 20": 25, "20 to 40": 29, "40 to 60": 25, "60 to 80": 10, "80 to 100": 5, "100 to 120": 2, "120 to 140": 1, "over 140": 4}, "percent_of_heat_by_branch": {"1": 25, "2": 23, "3": 14, "4": 10, "5": 7, "6": 2, "7 to 48": 19}, "modes_that_carry_the_most_heat": [{"branch": 3, "at": "q = (0, 1/5, 0)", "equivalent_wavevectors": 2, "frequency_cm-1": 17, "speed_km_per_s": 3.4, "lifetime_ps": 45, "percent_of_heat": 2.9}, {"branch": 2, "at": "q = (1/15, 1/5, 0)", "equivalent_wavevectors": 4, "frequency_cm-1": 16, "speed_km_per_s": 2.1, "lifetime_ps": 58, "percent_of_heat": 2.6}, {"branch": 1, "at": "q = (0, 1/5, 1/5)", "equivalent_wavevectors": 4, "frequency_cm-1": 13, "speed_km_per_s": 1.9, "lifetime_ps": 70, "percent_of_heat": 2.4}, {"branch": 3, "at": "q = (0, 0, 1/5)", "equivalent_wavevectors": 2, "frequency_cm-1": 18, "speed_km_per_s": 3.6, "lifetime_ps": 32, "percent_of_heat": 2.2}, {"branch": 2, "at": "q = (1/15, 0, 1/5)", "equivalent_wavevectors": 4, "frequency_cm-1": 17, "speed_km_per_s": 2.3, "lifetime_ps": 39, "percent_of_heat": 2.1}, {"branch": 2, "at": "q = (1/15, 1/5, 1/5)", "equivalent_wavevectors": 8, "frequency_cm-1": 20, "speed_km_per_s": 2.2, "lifetime_ps": 21, "percent_of_heat": 1.9}, {"branch": 1, "at": "q = (1/15, 1/5, 1/5)", "equivalent_wavevectors": 8, "frequency_cm-1": 17, "speed_km_per_s": 2.0, "lifetime_ps": 26, "percent_of_heat": 1.9}, {"branch": 3, "at": "q = (0, 1/5, 1/5)", "equivalent_wavevectors": 4, "frequency_cm-1": 24, "speed_km_per_s": 3.1, "lifetime_ps": 17, "percent_of_heat": 1.6}], "heat_capacity_weighted_anharmonic_linewidth_percent_of_frequency": 4.9, "that_linewidth_without_four_phonon_scattering_percent": 3.1, "cubic_forces_at_classical_thermal_displacements_percent_of_harmonic": 30, "four_phonon_percent_of_heat_carrying_phonons_scattering": 21, "tunnelling_percent_of_conductivity": 17}, "ground_state": {"method": "r²SCAN+rVV10", "program": "our DFT code", "energy_above_hull_meV_per_atom": 0, "magnetic_order_without_4f_moments": "none"}, "notes_on_the_results": {"notes": ["The conductivity would be 30% higher without four-phonon scattering, and 1% lower in the relaxation-time approximation.", "Our own correction for the longest sound waves, which phono3py's mesh samples poorly, gives 9% of the conductivity.", "The grains' walls are taken to scatter every phonon. The conductivity in grains includes 0.19 W/(m K) of tunnelling, which was calculated again with the walls' scattering added to the modes' widths. The values by axis within one grain include tunnelling.", "Tunnelling isn't calculated again for the mean values without four-phonon scattering and with one isotope of each element, but is held at 0.19 W/(m K).", "By the fitted force constants, the lowest optical mode at Γ is 25 cm⁻¹, moving the atoms mostly along b, with 46% of its kinetic energy on Ho and 44% on Se (22% on Se3 and 20% on Se1); and the lowest mode of the waves that double the cell, at q = (0, 0, 1/2), is 19 cm⁻¹, moving the atoms mostly along b, with 47% of its kinetic energy on Ho and 42% on Se (21% on Se3 and 14% on Se1). Under 40 cm⁻¹ the fit can be off by tens of cm⁻¹, and can hide a weak instability. A mode can be low because its atoms are heavy, so these shares needn't show which atom is held most loosely.", "At 600 K its phonons are strongly damped. Heat then also shifts their frequencies, which is left out, and can change the value by a third or more.", "A separate calculation of its harmonic spectrum, by frozen waves, found no imaginary mode at its own wavevectors."]}, "run_times": {"this_property": ["Drawing of randomly displaced supercells: 2 s on 4 vCPUs (AMD EPYC).", "Our DFT code, r²SCAN+rVV10 single point, 90 runs: from 11 s (48 atoms, 4 k-points) to 97 s (80 atoms, 16 k-points) on 16 vCPUs (AMD EPYC), summing to 47 min.", "Our DFT code, r²SCAN DFPT permittivity and Born charges with their ground state (16 atoms, 80 k-points, 384-point k-mesh for the field's response in a reduced basis): 11 min on 16 vCPUs (AMD EPYC).", "phono3py and FourPhonon, phonon Boltzmann transport with three-phonon scattering and randomly sampled four-phonon processes, after a fit of force constants to given forces (16 atoms, 750 three-phonon q-points): 9.3 min on 16 vCPUs (AMD EPYC).", "Together these used 18 vCPU-hours."]}}